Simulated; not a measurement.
{"formula": "Cs2Tl2Te2Se", "space_group": "C2/m", "property": "orbital make-up of the electronic states", "method": {"name": "r²SCAN+rVV10, with Löwdin's projections of the states", "program": "our DFT code", "known_error": "In our tests on 61 crystals, our DFT code and VASP agreed within 0.05 eV on a centre and 1 point on a share nine times in ten, but another choice of orbitals often changes a share by 10 to 60% of itself, and typically moves a centre by 0.1 eV, or by 0.3 for an early metal's d and 0.7 for a metal's p."}, "notes": ["Our DFT code projects the states on free atoms' orbitals, made orthogonal by Löwdin's method, and our own script averages over energy, so counts and shares are approximate.", "A shell's centre is the mean energy of the middle 80% of its filled states, over all its element's atoms, and its marks are the means around their 10% and 90% points. Its count includes its share of the bonds, so a formally empty shell has one too.", "Energies are from the Fermi level, and states are counted down to −17 eV. A shell may have gaps between its marks, so its centre is a mean and needn't be a level. Weight in a distant band can pull a mark far out, and the centre too.", "Densities of states are of both spins, and are converged to about 5%, except beside narrow peaks and in dips. Those at the Fermi level are averaged over about 0.1 eV, so beside a steep edge they take in its tail.", "The empty d shell of Cs isn't projected on, though those of Ca, Sr and Ba are. So the other atoms' figures take in part of that weight, and can read up to about a fifth higher than they would beside one of those three.", "The rest of the states lies in shells that aren't named, such as most elements' outer s, or in no orbital, as between the atoms. Most metals' empty p shells aren't projected on, so their neighbours' counts and shares take in part of that weight.", "These states are calculated without spin–orbit coupling, which would split Cs 5p, Se 4p, Te 5p and Tl 6p."], "caution": "The crystal's structure or ground state is in some doubt; see the notes after the results.", "structure": {"cell": {"a": 16.027, "b": 4.799, "c": 9.294, "beta": 123.61}, "sites": [["Cs", "4i", 0.4466, 0, 0.6762], ["Tl", "4i", 0.1923, 0, 0.085], ["Te", "4i", 0.17, 0, 0.7246], ["Se", "2a", 0, 0, 0]], "relaxed_in": "r²SCAN+rVV10", "starting_structure": "a calculated one from the Alexandria database"}, "values": {"filled_shells": {"Cs 5p": {"electrons_per_atom": 6.0, "centre_eV": -8.86, "lower_mark_eV": -9.0, "upper_mark_eV": -8.7}, "Tl 6s": {"electrons_per_atom": 1.6, "centre_eV": -5.47, "lower_mark_eV": -8.4, "upper_mark_eV": -0.9}, "Tl 6p": {"electrons_per_atom": 1.4, "centre_eV": null, "lower_mark_eV": null, "upper_mark_eV": -1.5}, "Te 5s": {"electrons_per_atom": 1.8, "centre_eV": -10.62, "lower_mark_eV": -11.9, "upper_mark_eV": -8.0}, "Te 5p": {"electrons_per_atom": 4.6, "centre_eV": -1.83, "lower_mark_eV": -4.3, "upper_mark_eV": -0.5}, "Se 4p": {"electrons_per_atom": 4.8, "centre_eV": -1.79, "lower_mark_eV": -4.8, "upper_mark_eV": -1.1}}, "states_at_the_fermi_level_per_eV_per_atom": 0.078, "mean_states_per_eV_per_atom_in_ranges_from_the_fermi_level": {"−1.5 to 0 eV": 0.6, "−0.3 to 0 eV": 0.37, "0 to 0.3 eV": 0.062, "0 to 1.5 eV": 0.19}, "shares_at_the_fermi_level_percent": {"Te 5p": 58, "Tl 6s": 24, "Tl 6p": 8, "Se 4p": 3, "Te 5s": 1, "the rest": 6}, "states_at_the_fermi_level_per_eV_per_atom_of_its_element": {"Tl 6s": 0.065, "Tl 6p": 0.021, "Te 5s": 0.002, "Te 5p": 0.16, "Se 4p": 0.019}}, "ground_state": {"method": "r²SCAN+rVV10", "program": "our DFT code", "energy_above_hull_meV_per_atom": 43, "magnetic_order": "none"}, "notes_on_the_results": {"notes": ["Part of Tl 6p lies far down, among the s bands, which pull its lower mark down to −11.3 eV, and can pull its centre too, which comes out at −4.05 eV, so neither is given as a value.", "Within 1.5 eV of the Fermi level the density of states, per eV and atom and averaged over about 0.1 eV, is highest (1.68) at −1.25 eV. It stays above half of that from −2.48 to −1.07 eV, which reaches beyond those 1.5 eV. Within 1.5 eV of the Fermi level it is lowest (0.000) at the upper end of that range.", "The remaining notes are on the crystal's structure and ground state.", "The ground state's bands, in r²SCAN+rVV10, touch or overlap only slightly, and that functional can close a real gap."]}, "run_times": {"this_property": ["Our DFT code, r²SCAN+rVV10 single point with density of states (7 atoms, 8×8×8 k-mesh, 16×16×16 k-mesh for the density of states): 2.6 min on 16 vCPUs (Intel Xeon)."]}}